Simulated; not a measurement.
{"material": "Ti(0001) on Pd₂Si(11−21) (Fe₂P structure)", "family": "metal films on ceramics with which they would react", "design": {"metal": "Ti(0001)", "substrate": "Pd2Si(11-21)"}, "interface": "Ti(0001) on Pd₂Si(11−21) (Fe₂P structure)", "metal_structure": "hcp", "model": "A clean film on a clean face, at 0 K. It is strained to a common cell with at least six of its atoms to a layer, and never to a smaller one or a multiple of that, even where the two lattices match, so it usually meets the face at many different sites. The work of adhesion is the work to part them, or twice the metal's surface energy if that is less. The contact angle follows from it by the Young–Dupré equation.", "method": "r²SCAN+rVV10 with PAW at 450 eV, in the DFT code. The learned potential PET-MAD searched for the face's reconstruction and the film's placing, and DFT relaxed the lowest that it found, with the ceramic's lower half held and the film's outer layers rigid. There is no dipole correction. Each material's crystal and surface energy, and an insulator's band edges, were calculated once beforehand, and aren't among this design's timed runs.", "check_against_measurements": {"summary": "This method failed its check. On 45 pairs that would react, changes in the work of adhesion were 1.3 J/m² from those of liquid drops, mostly read at second hand, where 0.45 was allowed and predicting none gives 0.94. Under half of the large changes had the right sign. The drops' works were divided by 0.78, for temperature. A real drop lies on the products of its reaction, while this film lies on the unreacted crystal. The angle was not scored, and the height and any barrier are unchecked.", "properties": {}}, "work_of_adhesion_J_per_m2": 4.29, "work_to_part_J_per_m2": 4.29, "work_to_part_before_sides_relax_J_per_m2": 4.52, "work_to_part_by_PET_MAD_J_per_m2": 3.7, "given_back_as_sides_relax_J_per_m2": {"film": 0.06, "ceramic": 0.17}, "contact_angle_degrees": 39, "metal_surface_energy_J_per_m2": 2.4, "ceramic_surface_energy_mean_of_both_faces_J_per_m2": 1.76, "first_layer_above_highest_ceramic_atom_angstrom": 2.01, "first_layer_to_nearest_ceramic_atom": {"Ti–Si": {"least_angstrom": 2.55, "mean_angstrom": 2.83, "film_atoms": 15, "film_atoms_near_the_least": 12, "near_means_within_angstrom": 0.35}, "Ti–Pd": {"least_angstrom": 2.54, "mean_angstrom": 2.72, "film_atoms": 15, "film_atoms_near_the_least": 13, "near_means_within_angstrom": 0.35}}, "in_the_top_angstrom_of_a_cell_of_the_bare_face": "3 Si and 6 Pd", "area_angstrom2": 106.2, "film_principal_strains": [0.0082, -0.0539], "angle_as_laid_between_film_shortest_in_plane_bond_and_face_shortest_repeat_degrees": 0.0, "k_mesh": [4, 2, 1], "crystals": ["Pd₂Si is indexed in P-62m, with a = 6.460 Å, c = 3.479 Å, as DFT relaxed it. It started from the Crystallography Open Database's entry 9017376, which PET-MAD relaxed first."], "structure_relaxed_by_PET_MAD": {"cell_angstrom": [[-1.195, 7.239, 0.0], [-14.675, 0.0, 0.0], [0.0, 0.0, 28.197]], "elements": ["Si", "Si", "Pd", "Pd", "Pd", "Pd", "Pd", "Pd", "Pd", "Pd", "Pd", "Pd", "Pd", "Pd", "Si", "Si", "Si", "Si", "Si", "Si", "Pd", "Pd", "Pd", "Pd", "Pd", "Pd", "Pd", "Pd", "Pd", "Pd", "Pd", "Pd", "Si", "Si", "Si", "Si", "Si", "Si", "Pd", "Pd", "Pd", "Pd", "Pd", "Pd", "Pd", "Pd", "Pd", "Pd", "Pd", "Pd", "Si", "Si", "Si", "Si", "Si", "Si", "Pd", "Pd", "Pd", "Pd", "Pd", "Pd", "Pd", "Pd", "Pd", "Pd", "Pd", "Pd", "Si", "Si", "Si", "Si", "Ti", "Ti", "Ti", "Ti", "Ti", "Ti", "Ti", "Ti", "Ti", "Ti", "Ti", "Ti", "Ti", "Ti", "Ti", "Ti", "Ti", "Ti", "Ti", "Ti", "Ti", "Ti", "Ti", "Ti", "Ti", "Ti", "Ti", "Ti", "Ti", "Ti", "Ti", "Ti", "Ti", "Ti", "Ti", "Ti", "Ti", "Ti", "Ti", "Ti", "Ti", "Ti", "Ti", "Ti", "Ti", "Ti", "Ti", "Ti", "Ti", "Ti", "Ti", "Ti", "Ti", "Ti", "Ti", "Ti", "Ti", "Ti", "Ti", "Ti"], "positions_angstrom": [[-2.716, 5.429, 5.525], [-10.053, 5.429, 5.525], [-1.208, 7.215, 5.5], [-8.545, 7.215, 5.5], [-5.595, 2.074, 5.972], [-12.932, 2.074, 5.972], [-5.034, 4.941, 5.963], [-12.371, 4.941, 5.963], [-2.824, 3.063, 5.966], [-10.161, 3.063, 5.966], [-2.591, 0.247, 6.527], [-9.928, 0.247, 6.527], [-7.85, 4.726, 6.533], [-15.187, 4.726, 6.533], [-0.731, 2.037, 6.469], [-8.068, 2.037, 6.469], [-6.381, 6.849, 6.421], [-13.719, 6.849, 6.421], [-4.485, 3.353, 7.716], [-11.822, 3.353, 7.716], [-2.925, 5.198, 7.933], [-10.262, 5.198, 7.933], [-7.305, 0.107, 8.315], [-14.642, 0.107, 8.315], [-6.812, 2.895, 8.343], [-14.149, 2.895, 8.343], [-4.584, 0.98, 8.31], [-11.921, 0.98, 8.31], [-2.254, 2.586, 8.727], [-9.591, 2.586, 8.727], [-5.613, 5.437, 8.727], [-12.95, 5.437, 8.727], [-3.669, 7.206, 8.978], [-11.006, 7.206, 8.978], [-0.825, 4.793, 8.978], [-8.162, 4.793, 8.978], [-6.173, 1.394, 10.165], [-13.505, 1.379, 10.155], [-4.582, 3.275, 10.206], [-11.926, 3.214, 10.254], [-2.786, 5.35, 10.768], [-10.107, 5.278, 10.773], [-1.168, 0.922, 10.734], [-8.471, 0.868, 10.75], [-7.442, 6.261, 10.716], [-14.785, 6.267, 10.703], [-7.313, 3.432, 11.088], [-14.685, 3.47, 11.113], [-3.953, 0.651, 11.063], [-11.233, 0.53, 11.102], [-5.264, 5.347, 11.28], [-12.66, 5.226, 11.322], [-2.518, 2.864, 11.391], [-9.811, 2.805, 11.365], [-1.7, 6.688, 12.626], [-9.015, 6.538, 12.654], [-6.241, 1.187, 12.765], [-13.525, 1.266, 12.668], [-4.603, 3.62, 13.078], [-11.645, 3.19, 13.199], [-4.006, 6.409, 13.23], [-11.322, 5.928, 13.27], [-1.957, 4.375, 13.317], [-9.033, 4.189, 13.263], [-6.704, 5.771, 13.385], [-14.185, 5.854, 13.384], [-1.419, 1.644, 13.433], [-9.072, 1.313, 13.443], [-6.924, 3.27, 13.608], [-14.221, 3.467, 13.518], [-3.895, 1.324, 13.512], [-11.422, 0.695, 13.605], [-12.443, 9.468, 15.682], [-11.154, 7.119, 15.758], [-11.111, 11.95, 15.628], [-15.486, 9.388, 15.699], [-13.975, 7.076, 15.729], [-13.924, 11.849, 15.538], [-18.445, 9.521, 15.664], [-16.996, 7.009, 15.522], [-16.697, 11.835, 15.692], [-21.308, 9.472, 15.558], [-20.008, 7.027, 15.621], [-19.744, 11.935, 15.502], [-24.164, 9.574, 15.714], [-22.957, 7.092, 15.413], [-22.726, 11.896, 15.787], [-14.062, 10.192, 17.927], [-12.682, 7.836, 18.047], [-12.551, 12.602, 17.963], [-16.996, 10.183, 18.002], [-15.649, 7.732, 17.951], [-15.4, 12.594, 17.98], [-19.947, 10.221, 17.913], [-18.546, 7.782, 17.891], [-18.362, 12.595, 17.885], [-22.833, 10.218, 18.046], [-21.524, 7.761, 17.856], [-21.243, 12.634, 17.994], [-11.082, 10.238, 17.983], [-24.383, 7.815, 17.95], [-24.301, 12.673, 17.903], [-12.492, 9.513, 20.384], [-11.115, 7.1, 20.384], [-10.934, 11.926, 20.384], [-15.427, 9.513, 20.384], [-14.05, 7.1, 20.384], [-13.868, 11.926, 20.384], [-18.362, 9.513, 20.384], [-16.985, 7.1, 20.384], [-16.803, 11.926, 20.384], [-21.297, 9.513, 20.384], [-19.92, 7.1, 20.384], [-19.738, 11.926, 20.384], [-24.232, 9.513, 20.384], [-22.855, 7.1, 20.384], [-22.673, 11.926, 20.384], [-13.929, 10.317, 22.697], [-12.552, 7.904, 22.697], [-12.371, 12.73, 22.697], [-16.864, 10.317, 22.697], [-15.487, 7.904, 22.697], [-15.306, 12.73, 22.697], [-19.799, 10.317, 22.697], [-18.422, 7.904, 22.697], [-18.24, 12.73, 22.697], [-22.734, 10.317, 22.697], [-21.357, 7.904, 22.697], [-21.175, 12.73, 22.697], [-10.994, 10.317, 22.697], [-24.292, 7.904, 22.697], [-24.11, 12.73, 22.697]]}, "structure_relaxed_by_DFT": {"cell_angstrom": [[-1.195, 7.239, 0.0], [-14.675, 0.0, 0.0], [0.0, 0.0, 28.197]], "elements": ["Si", "Si", "Pd", "Pd", "Pd", "Pd", "Pd", "Pd", "Pd", "Pd", "Pd", "Pd", "Pd", "Pd", "Si", "Si", "Si", "Si", "Si", "Si", "Pd", "Pd", "Pd", "Pd", "Pd", "Pd", "Pd", "Pd", "Pd", "Pd", "Pd", "Pd", "Si", "Si", "Si", "Si", "Si", "Si", "Pd", "Pd", "Pd", "Pd", "Pd", "Pd", "Pd", "Pd", "Pd", "Pd", "Pd", "Pd", "Si", "Si", "Si", "Si", "Si", "Si", "Pd", "Pd", "Pd", "Pd", "Pd", "Pd", "Pd", "Pd", "Pd", "Pd", "Pd", "Pd", "Si", "Si", "Si", "Si", "Ti", "Ti", "Ti", "Ti", "Ti", "Ti", "Ti", "Ti", "Ti", "Ti", "Ti", "Ti", "Ti", "Ti", "Ti", "Ti", "Ti", "Ti", "Ti", "Ti", "Ti", "Ti", "Ti", "Ti", "Ti", "Ti", "Ti", "Ti", "Ti", "Ti", "Ti", "Ti", "Ti", "Ti", "Ti", "Ti", "Ti", "Ti", "Ti", "Ti", "Ti", "Ti", "Ti", "Ti", "Ti", "Ti", "Ti", "Ti", "Ti", "Ti", "Ti", "Ti", "Ti", "Ti", "Ti", "Ti", "Ti", "Ti", "Ti", "Ti"], "positions_angstrom": [[-2.716, 5.429, 5.525], [-10.053, 5.429, 5.525], [-1.208, 7.215, 5.5], [-8.545, 7.215, 5.5], [-5.595, 2.074, 5.972], [-12.932, 2.074, 5.972], [-5.034, 4.941, 5.963], [-12.371, 4.941, 5.963], [-2.824, 3.063, 5.966], [-10.161, 3.063, 5.966], [-2.591, 0.247, 6.527], [-9.928, 0.247, 6.527], [-7.85, 4.726, 6.533], [-15.187, 4.726, 6.533], [-0.731, 2.037, 6.469], [-8.068, 2.037, 6.469], [-6.381, 6.849, 6.421], [-13.719, 6.849, 6.421], [-4.485, 3.353, 7.716], [-11.822, 3.353, 7.716], [-2.925, 5.198, 7.933], [-10.262, 5.198, 7.933], [-7.305, 0.107, 8.315], [-14.642, 0.107, 8.315], [-6.812, 2.895, 8.343], [-14.149, 2.895, 8.343], [-4.584, 0.98, 8.31], [-11.921, 0.98, 8.31], [-2.254, 2.586, 8.727], [-9.591, 2.586, 8.727], [-5.613, 5.437, 8.727], [-12.95, 5.437, 8.727], [-3.669, 7.206, 8.978], [-11.006, 7.206, 8.978], [-0.825, 4.793, 8.978], [-8.162, 4.793, 8.978], [-6.172, 1.385, 10.152], [-13.515, 1.381, 10.138], [-4.579, 3.274, 10.201], [-11.937, 3.221, 10.244], [-2.802, 5.363, 10.764], [-10.115, 5.283, 10.771], [-1.168, 0.925, 10.724], [-8.471, 0.87, 10.744], [-7.454, 6.258, 10.723], [-14.793, 6.272, 10.699], [-7.31, 3.426, 11.068], [-14.705, 3.476, 11.095], [-3.957, 0.64, 11.043], [-11.24, 0.541, 11.084], [-5.277, 5.345, 11.257], [-12.661, 5.25, 11.264], [-2.51, 2.872, 11.329], [-9.811, 2.813, 11.306], [-1.704, 6.687, 12.612], [-9.047, 6.549, 12.645], [-6.256, 1.179, 12.741], [-13.539, 1.278, 12.631], [-4.628, 3.622, 13.081], [-11.663, 3.22, 13.213], [-4.022, 6.419, 13.214], [-11.357, 5.944, 13.246], [-1.972, 4.372, 13.282], [-9.044, 4.197, 13.206], [-6.71, 5.764, 13.386], [-14.204, 5.859, 13.367], [-1.435, 1.644, 13.41], [-9.1, 1.339, 13.407], [-6.95, 3.262, 13.561], [-14.224, 3.471, 13.477], [-3.918, 1.333, 13.453], [-11.445, 0.731, 13.571], [-12.44, 9.481, 15.669], [-11.168, 7.12, 15.691], [-11.124, 11.948, 15.527], [-15.462, 9.362, 15.643], [-13.95, 7.053, 15.696], [-13.939, 11.827, 15.493], [-18.455, 9.513, 15.609], [-16.987, 6.976, 15.456], [-16.715, 11.818, 15.632], [-21.324, 9.45, 15.502], [-20.027, 7.014, 15.566], [-19.759, 11.91, 15.463], [-24.164, 9.574, 15.664], [-22.977, 7.088, 15.371], [-22.719, 11.873, 15.754], [-14.095, 10.161, 17.83], [-12.684, 7.812, 17.964], [-12.588, 12.562, 17.823], [-17.009, 10.146, 17.894], [-15.674, 7.683, 17.843], [-15.413, 12.553, 17.891], [-19.973, 10.17, 17.82], [-18.547, 7.746, 17.774], [-18.394, 12.553, 17.781], [-22.823, 10.176, 17.95], [-21.566, 7.708, 17.766], [-21.234, 12.611, 17.894], [-11.08, 10.23, 17.891], [-24.401, 7.79, 17.858], [-24.348, 12.643, 17.798], [-12.474, 9.517, 20.285], [-11.097, 7.104, 20.285], [-10.915, 11.93, 20.285], [-15.409, 9.517, 20.285], [-14.032, 7.104, 20.285], [-13.85, 11.93, 20.285], [-18.344, 9.517, 20.285], [-16.967, 7.104, 20.285], [-16.785, 11.93, 20.285], [-21.278, 9.517, 20.285], [-19.902, 7.104, 20.285], [-19.72, 11.93, 20.285], [-24.213, 9.517, 20.285], [-22.837, 7.104, 20.285], [-22.655, 11.93, 20.285], [-13.911, 10.322, 22.598], [-12.534, 7.908, 22.598], [-12.352, 12.735, 22.598], [-16.846, 10.322, 22.598], [-15.469, 7.908, 22.598], [-15.287, 12.735, 22.598], [-19.781, 10.322, 22.598], [-18.404, 7.908, 22.598], [-18.222, 12.735, 22.598], [-22.716, 10.322, 22.598], [-21.339, 7.908, 22.598], [-21.157, 12.735, 22.598], [-10.976, 10.322, 22.598], [-24.274, 7.908, 22.598], [-24.092, 12.735, 22.598]]}, "notes_on_the_results": {"warnings": ["The ceramic itself would cleave for less than the work of adhesion, at 3.51 J/m².", "By PET-MAD's energies of known phases, these two would react, by 0.36 eV an atom. This is their contact before any new phase has grown."]}, "run_times": ["search of a film's placings with PET-MAD (132 atoms): 67 s on 16 vCPUs (AMD EPYC).", "r²SCAN+rVV10 relaxation of a slab, 5 runs (60 to 132 atoms): 61 to 943 s each on 16 vCPUs (AMD EPYC, Intel Xeon)."]}